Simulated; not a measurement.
{"formula": "Zr3Ir2", "space_group": "P-3m1", "property": "Mössbauer parameters", "of": {"nucleus": "193Ir"}, "method": {"name": "r²SCAN", "program": "dft", "known_error": "These runs use's own PAW data, which differ from the ground state's."}, "notes": ["Spin–orbit coupling is left out, which can move the gradients at and beside Ir. In our tests it moved some heavy elements' by next to nothing, and Bi's in Bi₂Se₃ by over half."], "values": {"sites": {"Ir": {"isomer_shift_mm_per_s": 2.36, "quadrupole_splitting_mm_per_s": 0.2, "Vzz_1e21_V_per_m2": 1.27, "asymmetry": 0, "Vzz_axis": "along c (towards a neighbouring Zr)"}}}, "structure": {"cell": {"a": 4.554, "c": 5.703}, "sites": [["Zr", "1a", 0, 0, 0], ["Zr", "2d", "1/3", "2/3", 0.3422], ["Ir", "2d", "1/3", "2/3", 0.8275]], "relaxed_in": "r²SCAN", "starting_structure": "a calculated one from the Alexandria database"}, "ground_state": {"method": "r²SCAN", "program": "dft", "energy_above_hull_meV_per_atom": 51, "magnetic_order": "none"}, "notes_on_the_results": {"notes": ["The parameters are for atoms at rest. Velocities are for the γ ray of 73 keV. The splitting has the sign of eQVzz, for the ground level's tabulated quadrupole moment Q of +751 mb (Stone, IAEA, INDC(NDS)-0833, 2021).", "By Löwdin's projections in the DFT code, Ir's d orbitals hold 7.98 electrons, and dxy + dx²−y² − (dxz + dyz)/2 − dz² is −0.01, with z along the axis of Vzz. These counts move charge from anions to cations, so they compare only between sites with like neighbours, and to about 0.03 electron. A positive imbalance makes Vzz more positive, but uneven p orbitals, which aren't counted, often outweigh it.", "The isomer shift is against Ir metal, from the density at the nucleus by a straight line that is fitted to the measured shifts of 7 sites. So few sites make the known error itself unsure, and five of them are complex ions, which we calculated in salts of our own choice.", "The remaining notes are on the crystal's structure and ground state.", "Another structure of this formula, one built by analogy with a form of Ho₃Ir₂, in space group I4/mcm, lies 36 meV per atom below the crystal."]}, "run_times": {"this_property": ["r²SCAN single point with electric field gradients (5 atoms, 3,888 k-points): 73 s on 4 vCPUs (Intel Xeon).", "r²SCAN single point with electric field gradients on a coarser k-mesh as a check (5 atoms, 2,112 k-points): 34 s on 4 vCPUs (Intel Xeon).", "r²SCAN single point (5 atoms, 972 k-points): 11 s on 4 vCPUs (AMD EPYC).", "Together these used 7.9 vCPU-minutes."]}}